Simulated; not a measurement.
{"formula": "CrRhTiO6", "space_group": "P4_2nm", "property": "magnetic moments under pressure", "method": {"name": "r²SCAN+U (U = 1 eV on Cr and 1.4 eV on Ti), from cells of slightly less and more volume with the shape and atoms relaxed, at 0 K", "program": "dft", "known_error": "In our tests of r²SCAN on three strongly magnetic metals, the net moment's fall with pressure was within 12% of the measured one in two of them, but three times too small in YFe₂, and in 29 crystals whose d ln m/d ln V was 1 or more, another meta-GGA found no magnetic order in half, and typically differed by a factor of two in the rest."}, "notes": ["The remaining notes are on the crystal's structure and ground state.", "r²SCAN+U can choose the wrong magnetic order, or give one to a crystal that really has none."], "caution": "The crystal's structure or ground state is in some doubt; see the notes after the results.", "structure": {"cell": {"a": 4.522, "c": 8.95}, "sites": [["Cr", "2a", 0, 0, 0], ["Rh", "2a", 0, 0, 0.3359], ["Ti", "2a", 0, 0, 0.667], ["O", "4c", 0.1945, 0.1945, 0.1648], ["O", "4c", 0.1952, 0.1952, 0.8361], ["O", "4c", 0.2024, 0.2024, 0.5046]], "relaxed_in": "r²SCAN+U (U = 1 eV on Cr and 1.4 eV on Ti)", "starting_structure": "a calculated one from the Alexandria database"}, "values": {"log_moment_slope_with_log_volume": 1.41, "hydrostatic_bulk_modulus_GPa": 238}, "ground_state": {"method": "r²SCAN+U", "program": "dft", "energy_above_hull_meV_per_atom": 53, "magnetic_order": "ferrimagnetic"}, "notes_on_the_results": {"notes": ["With 2% less and more volume (steps of 0.02 in ln V), and the shape and atoms relaxed, in the same magnetic order, the pressure changes by +5.00 and −4.51 GPa, which is a bulk modulus of 238 GPa. Each 1% of volume changes a by 0.37% and c by 0.25%.", "The integral of the spin density's size, which is 0.45 μB per atom, changes by −2.77% when squeezed and by +2.87% when stretched, so d ln m/d ln V is 1.41. The net moment doesn't change.", "The remaining notes are on the crystal's structure and ground state.", "The crystal comes out as a metal with its U, which suits insulators: a U favours moments, and an order of charges or orbitals that would open a gap can be missed.", "The ground state leaves out spin–orbit coupling, which is strong on Rh, and can change or remove the moments, and with them the order and any gap."]}, "run_times": {"this_property": ["r²SCAN+U relaxation in a fixed cell, 5 runs (18 atoms, 486 k-points, spin-polarised): from 31 s (2 steps) to 79 s (3 steps) on 16 vCPUs, summing to 5.0 min."]}}